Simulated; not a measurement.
{"formula": "EuRuRhGe2", "space_group": "I-4m2", "property": "electric field gradients and quadrupole couplings", "method": {"name": "r²SCAN", "program": "dft", "known_error": "In our tests on 74 crystals, none a known magnet or with a U, 83 quadrupole couplings lay typically 10% from the measured ones, but small ones can be far off, and in four salts with nearly degenerate d orbitals Fe's Mössbauer splittings were mostly 1.6 to 3 times too large."}, "notes": ["The gradients are for atoms at rest. Vzz is the tensor's principal value of largest size. A coupling is the size of eQVzz/h, for the isotope's tabulated quadrupole moment Q (Stone, IAEA, INDC(NDS)-0833, 2021).", "Spin–orbit coupling is left out, which can move the gradients at and beside Eu. In our tests it moved some heavy elements' by next to nothing, and Bi's in Bi₂Se₃ by over half.", "We haven't compared a gradient at Eu with measurement, so the known error doesn't cover it.", "The gradients are those of the magnetic state, whose order, uneven filling of the orbitals or slight distortion can give a site a gradient or an asymmetry that the structure's symmetry forbids. Where it makes a site's atoms differ, the largest is given. An NQR line leaves out the hyperfine field of that order, which would split it.", "The remaining notes are on the crystal's structure and ground state.", "r²SCAN puts Eu's filled 4f levels too high, which narrows the gap of a compound of divalent Eu or closes it, and its volume can be 5% too small. It also binds trivalent Eu too weakly, by about 0.6 eV for each Eu atom beyond its usual error, in our test against measurement.", "r²SCAN can choose the wrong magnetic order in a metal."], "caution": "Some of these results are doubtful; see the notes after them.", "values": {"sites": {"Eu": {"Vzz_1e21_V_per_m2": -14.4, "asymmetry": 0.0, "Vzz_axis": "along c", "isotope": "151Eu", "quadrupole_coupling_size_MHz": 315, "highest_NQR_line_MHz": 94.4}, "Ru": {"Vzz_1e21_V_per_m2": 1.18, "asymmetry": 0.0, "isotope": "101Ru", "quadrupole_coupling_size_MHz": 13.1, "highest_NQR_line_MHz": 3.94}, "Rh": {"Vzz_1e21_V_per_m2": 2.95, "asymmetry": 0.0}, "Ge": {"Vzz_1e21_V_per_m2": 7.3, "asymmetry": 0.56, "isotope": "73Ge", "quadrupole_coupling_size_MHz": 34.6, "highest_NQR_line_MHz": 5.62}}}, "structure": {"cell": {"a": 4.223, "c": 10.327}, "sites": [["Eu", "2a", 0, 0, 0], ["Ru", "2c", 0, 0.5, 0.25], ["Rh", "2d", 0, 0.5, 0.75], ["Ge", "4e", 0, 0, 0.3673]], "relaxed_in": "r²SCAN", "starting_structure": "a calculated one from the Open Quantum Materials Database"}, "ground_state": {"method": "r²SCAN", "program": "dft", "energy_above_hull_meV_per_atom": 0, "magnetic_order": "ferromagnetic", "kind_of_order_is_decided_in_this_method": false}, "notes_on_the_results": {"notes": ["At Ru, Rh and Ge, a coarser mesh of k-points may change the gradient by up to a quarter, or by 0.04 × 10²¹ V/m² where it is small.", "The remaining notes are on the crystal's structure and ground state.", "The magnetic order is undecided, since the lowest states are too close to rank with confidence."]}, "run_times": {"this_property": ["r²SCAN single point with electric field gradients (5 atoms, 4,608 k-points, spin-polarised): 47 s on 16 vCPUs (AMD EPYC).", "r²SCAN single point with electric field gradients (5 atoms, 2,025 k-points, spin-polarised): 59 s on 4 vCPUs (AMD EPYC).", "Together these used 16 vCPU-minutes."]}}